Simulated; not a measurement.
{"formula": "SnB4S7", "space_group": "Pmn2_1", "property": "surface energy and band edges", "of": {"face": "(0 1 0)", "termination": "Sn, with B2S2 at 1.59 Å beneath it as cut"}, "method": {"name": "r²SCAN on a slab, with HSE06 for the band edges that are marked so", "program": "dft", "known_error": "In our tests on ten faces, ionisation energies were on average 0.4 eV off in HSE06 and 0.8 in r²SCAN, and up to 1.1 and 1.7 too low (MgO), and seven faces' affinities 0.3 and 0.4 eV off on average, and up to 0.9 and 1.2; the surface energy is untested."}, "notes": ["The band edges are the crystal's own, and leave out the face's states in the gap.", "The cut isn't flat, but goes round some atoms.", "The cut breaks 5.6 B–S (1.95 Å) and 5.6 Sn–S (2.89 Å) bonds per nm², for the two new faces together.", "The slab is bare and stoichiometric. A learned potential (PET-OMat) chose its cut and starting positions, from which r²SCAN relaxed it, with its middle held. A reconstruction may have been missed.", "The values leave out spin–orbit coupling.", "The remaining notes are on the crystal's structure and ground state.", "The gap in r²SCAN is typically 20 to 30% too narrow, by our tests."], "caution": "Some of these results are doubtful; see the notes after them.", "values": {"surface_energy_J_per_m2": 0.35, "ionisation_energy_eV": 4.87, "electron_affinity_eV": 2.37, "ionisation_energy_hse06_eV": 5.11, "electron_affinity_hse06_eV": 2.09, "gap_at_face_eV": 1.71, "empty_surface_states_below_conduction_bottom_eV": 0.8, "tensile_surface_stress_averaged_over_directions_N_per_m": -0.2, "outer_atoms_move_out_from_slab_middle_A": {"Sn": -0.49}}, "structure": {"cell": {"a": 13.354, "b": 5.501, "c": 5.324}, "sites": [["Sn", "2a", 0, 0.1231, 0], ["B", "4b", 0.1255, 0.6624, 0.2742], ["B", "4b", 0.2485, 0.1706, 0.2949], ["S", "2a", 0, 0.8109, 0.3895], ["S", "4b", 0.1277, 0.3321, 0.3823], ["S", "4b", 0.128, 0.7092, 0.9178], ["S", "4b", 0.2388, 0.8371, 0.4182]], "relaxed_in": "r²SCAN", "starting_structure": "a calculated one from the Alexandria database", "slab": {"atoms": 72, "thickness_A": 16.5, "surface_cell": {"a": 5.32, "b": 13.35, "gamma": 90.0}}}, "ground_state": {"method": "r²SCAN", "program": "dft", "energy_above_hull_meV_per_atom": 16, "magnetic_order": "none"}, "notes_on_the_results": {"notes": ["Relaxing moves Sn atoms by up to 1.1 Å, so the values are of a face that has rearranged, and may no longer end as it was cut."]}, "run_times": {"this_property": ["The learned potential PET-OMat, first guess at the structure, which DFT may not use (24 atoms): 10 s on 4 vCPUs (AMD EPYC).", "The learned potential PET-OMat, screening and relaxations of candidate slabs, 4 runs: from 91 s (at most 128 atoms, 1 face) to 6.2 min (at most 128 atoms, 13 faces) on 16 vCPUs (AMD EPYC), summing to 12 min.", "r²SCAN relaxation in a fixed cell, 8 runs (cell with vacuum): from 18 s (48 atoms, 6 k-points, 5 steps) to 76 s (120 atoms, 4 k-points, 7 steps) on 16 vCPUs (AMD EPYC), summing to 4.7 min.", "r²SCAN single point, 11 runs (cell with vacuum): from 8 s (24 atoms, 16 k-points) to 54 s (120 atoms, 8 k-points) on 16 vCPUs (AMD EPYC), summing to 4.3 min.", "r²SCAN single point, 6 runs: from 14 s (24 atoms, 9 k-points, cell with vacuum) to 23 s (48 atoms, 16 k-points) on 4 vCPUs (AMD EPYC), summing to 1.8 min.", "r²SCAN single point with band energies, 4 runs (cell with vacuum): from 39 s (72 atoms, 8 k-points, bands at 18 k-points) to 2.6 min (120 atoms, 8 k-points, bands at 18 k-points) on 16 vCPUs (AMD EPYC), summing to 6.0 min.", "r²SCAN single point with band energies, 2 runs (24 atoms, bands at 1 k-point): 11 s (18 k-points) and 13 s (24 k-points) on 4 vCPUs (AMD EPYC).", "HSE06 single point with band energies (24 atoms, 24 k-points, bands at 1 k-point): 23 s on 16 vCPUs (AMD EPYC).", "HSE06 single point, 4 runs (cell with vacuum): from 27 s (24 atoms, 9 k-points) to 1.9 min (72 atoms, 3 k-points) on 16 vCPUs (AMD EPYC), summing to 4.5 min.", "Together these used 8.6 vCPU-hours.", "These runs were for 4 cuts of its faces together."]}}